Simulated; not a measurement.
{"formula": "Ca2MgAsP", "space_group": "Cmc2_1", "property": "second-order optical susceptibility", "method": {"name": "r²SCAN perturbation theory to third order, for the electrons at low frequency with the ions held", "program": "The DFT code, with our own scripts for the figures over directions", "known_error": "In our tests on 17 crystals with gaps over 1.5 eV in r²SCAN, a main entry was typically 15% from the one measured with infrared light and at worst 3 times it, in NaNO₂, and small entries were far rougher."}, "notes": ["The response has local fields but no excitons, and keeps r²SCAN's own gap, which is about 1.7 eV on its k-mesh, though a mesh can miss the band edges.", "d is half of χ⁽²⁾, in Voigt's notation with x, y and z along a, b and c. Symmetry, and Kleinman's at low frequency, gives the entries that aren't listed, and all change sign in the inverted crystal.", "A powder's d is Kurtz and Perry's root mean square over orientations, which ignores phase matching. The largest d is a size, without its sign.", "The remaining notes are on the crystal's structure and ground state.", "The gap in r²SCAN is typically 20 to 30% too narrow, by our tests."], "values": {"powder_d_pm_per_V": 4.86, "largest_d_with_pump_and_harmonic_polarised_alike_pm_per_V": 8.63, "light_polarised_for_that_d": "at θ = 54° from z and φ = 90° from x", "d_pm_per_V": {"d32": -7.35, "d31": 2.64, "d33": -0.73}, "refractive_indices_for_light_polarised": {"along a": 2.729, "along b": 2.716, "along c": 2.725}, "miller_ratio_pm_per_V": 0.018}, "structure": {"cell": {"a": 4.219, "b": 15.943, "c": 7.286}, "sites": [["Ca", "4a", 0, 0.0388, 0], ["Ca", "4a", 0, 0.2051, 0.35], ["Mg", "4a", 0, 0.4016, 0.1576], ["As", "4a", 0, 0.4375, 0.7951], ["P", "4a", 0, 0.1755, 0.7465]], "relaxed_in": "r²SCAN", "starting_structure": "a calculated one from the Open Quantum Materials Database"}, "ground_state": {"method": "r²SCAN", "program": "dft", "energy_above_hull_meV_per_atom": 0, "magnetic_order": "none"}, "notes_on_the_results": {"notes": ["Miller's ratio is the powder's d over the cube of the mean linear susceptibility. The run bounds its own numerical error at 0.01 pm/V in an entry of d."]}, "run_times": {"this_property": ["r²SCAN DFPT Raman tensors and χ⁽²⁾ with their ground state (10 atoms, 48 k-points, 162-point k-mesh for the density and further k-points of its own for the field's response): 4.5 min on 16 vCPUs (Intel Xeon)."]}}